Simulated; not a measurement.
{"formula": "CaCu2F8", "space_group": "I422", "property": "piezoelectric response", "method": {"name": "r²SCAN, from the Berry phases and stresses of strained cells, the Born charges and the vibrations at Γ, at 0 K", "program": "dft", "known_error": "In our tests of r²SCAN on three crystals like wurtzite, d₃₃ was 2 to 20% from the measured one, and a soft crystal's coefficients, or those whose electrons' and atoms' parts largely cancel, can be much further off."}, "notes": ["The coefficients are the independent ones of one domain, in Voigt's notation, with x along a and y in the plane of a and b. e is for a held strain, and d for a free crystal. Both change sign in the inverted crystal.", "The remaining notes are on the crystal's structure and ground state.", "In our tests on oxides and fluorides of Cu or Ag that is beyond divalent, the gap in r²SCAN was typically 45 to 65% narrower than HSE06's, which may itself be too wide."], "caution": "Some of these results are doubtful; see the notes after them.", "structure": {"cell": {"a": 5.328, "c": 10.213}, "sites": [["Ca", "2a", 0, 0, 0], ["Cu", "4d", 0, 0.5, 0.25], ["F", "16k", 0.1607, 0.327, 0.8698]], "relaxed_in": "r²SCAN", "starting_structure": "a calculated one from the Alexandria database"}, "values": {"largest_longitudinal_e_C_per_m2": null, "largest_longitudinal_d_pC_per_N": null, "largest_shear_d_pC_per_N": null, "size_of_hydrostatic_d_pC_per_N": null, "largest_longitudinal_g_mV_m_per_N": null, "largest_thickness_coupling_k2_percent": null, "largest_shear_thickness_coupling_k2_percent": null, "largest_clamped_film_e31f_C_per_m2": null, "largest_harvesting_figure_GPa": null, "e_C_per_m2": null, "d_pC_per_N": null}, "ground_state": {"method": "r²SCAN", "program": "dft", "energy_above_hull_meV_per_atom": 75, "magnetic_order": "none"}, "notes_on_the_results": {"notes": ["The numbers that follow are only as calculated, and are too unsure to count as results. With the atoms free, the lowest eigenvalue of the elastic constants, which counts a shear's constant twice, is 0.4 GPa. That rests on the vibration at 45 cm⁻¹, a small error in which would change it greatly, so the calculation can't tell whether the crystal is mechanically stable.", "Piezoelectric stress coefficient, with x along a and y in the plane of a and b: e₁₄ = 0.01 C/m². Strain coefficient, for a free crystal, as calculated but too unsure to count: d₁₄ = 6.4 pC/N.", "Elastic constants, with the atoms free and no field: C₁₁ = 41.9, C₁₂ = 41.5, C₁₃ = 27.2, C₃₃ = 82.0, C₄₄ = 1.0 and C₆₆ = 25.8 GPa.", "Its symmetry allows a shear response alone, and no longitudinal one. Of e₁₄, −0.11 comes from the electrons with the atoms held, and +0.12 from the atoms' shifts, to which the vibration at 131 cm⁻¹ (60% Cu and 38% F, by kinetic energy) gives +0.16.", "A plate's most nearly longitudinal thickness vibration has a coupling k² of under 0.1%, however the plate is cut. A shear thickness vibration's k² is under 0.1% in any cut.", "In a film that its substrate holds in the plane, the transverse coefficient e₃₁,f, which is the charge on its faces for a stretch in the plane, is up to 0.02 C/m² in size, with the film's normal along (x, y, z) = (0.54, 0.66, 0.52). The harvesting figure e₃₁,f²/ε is under 0.1 GPa.", "The strain coefficients d are too unsure to count one by one, since together they would change by more than a quarter with C₁₁, C₂₂, … C₆₆ each 1 GPa stiffer and the vibrations stiffer by their likely error. Most of that change comes from the elastic constants. So stiffened, the largest shear coefficient would be 1.0 pC/N. The crystal isn't polar, so an equal pressure on all sides gives no polarisation.", "No total e here reaches 0.1 C/m², and two programs' values can differ by 0.02 C/m², so e and the figures that follow from it are rough.", "Those oversensitive figures came out as follows: the largest shear coefficient 6.4 pC/N.", "The remaining notes are on the crystal's structure and ground state.", "The crystal's relaxation began in space group I222 with 11 atoms in the primitive cell, and ended within 0.03 Å of the higher symmetry of space group I422."]}, "run_times": {"this_property": ["r²SCAN DFPT Γ-point phonons, permittivity and Born charges with their ground state (11 atoms, 5×5×5 k-mesh, further k-points of its own for the field's response): 28 s on 16 vCPUs (AMD EPYC).", "r²SCAN single point with Berry-phase polarisation, 7 runs (11 atoms, 7×7×7 k-mesh): 40 to 99 s each on 4 vCPUs (Intel Xeon), summing to 9.6 min.", "Together these used 46 vCPU-minutes."]}}